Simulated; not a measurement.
{"property": "adsorption energy beyond DFT", "adsorbate": "H2O", "adsorbate_name": "water", "adsorbate_formula": "H2O", "surface": "Ru(0001), with a quarter layer of O in hcp hollows (2×2)", "series": ["Adsorption of the hydrides of C, N, O and F on Ru(0001), with a quarter layer of O in hcp hollows (2×2), changing the element", "Adsorption of the hydrides of group 16 on Ru(0001), with a quarter layer of O in hcp hollows (2×2), changing the element", "Adsorption of water and the alcohols, ROH, on Ru(0001), with a quarter layer of O in hcp hollows (2×2), changing the group R", "Adsorption of oxidants on Ru(0001), with a quarter layer of O in hcp hollows (2×2), changing the oxidant", "Adsorption of H2O on metals with adsorbed O, changing the metal, with its usual cover of O", "Adsorption of H2O on the metals, nitrides and oxides that meet in selective deposition, changing the surface", "Adsorption of H2O on Ru(0001), changing how the surface is ended"], "definition": "The energy of the slab with one adsorbate, less those of the relaxed clean slab and the free adsorbate, so that a negative one means binding. It has no zero-point, thermal or spin–orbit term.", "slab": "The slab was cut from the bulk crystal, with 4 atomic layers. The lowest 2 are held at the bulk's places. Its cell has 64 Ru and 4 O, and one adsorbate on one side, which is 0.99 per nm².", "structures": "A value beyond DFT is from single points on r²SCAN+rVV10's lattice and structures, and not at its own minimum. The structure with the adsorbate is the lowest found in which it stays whole, from poses that learned potentials proposed. Its O is bonded to 1 Ru of the surface.", "methods": {"RPA": "Exact exchange and the RPA's correlation on PBEsol's orbitals, with PAW, cutoffs of 570 eV for the orbitals and 200 eV for the response, and the DFT code's own corrections for that cutoff and for the mesh. It takes the whole slab, without spin, in a cell 22 Å high, with a shifted 2×2 mesh, and the free adsorbate in a box. The slab has Fermi–Dirac smearing of 0.1 eV.", "the functionals": "Plane-wave PAW DFT, with a dipole correction and Gaussian smearing of 0.2 eV, extrapolated to none. r²SCAN+rVV10 relaxed the slabs at a cutoff of 570 eV with a shifted 2×2 mesh, and their energies are single points with a shifted 3×3 mesh. rev-vdW-DF2, vdW-DF2 and RPBE each relaxed the lowest structure and its references again, with no search of its own (so a looser form may be lower in it) and with the slab scaled to its own lattice, at 510 eV (570 for vdW-DF2). The free adsorbate is in a box, at Γ with 0.01 eV of smearing. The DFT code's cutoffs are the middle of a smooth edge, and its single points have its search for lower electronic states. The slab's runs have no spin."}, "known_errors": {"beyond DFT": "This sort of face and adsorbate is unchecked against measurements. Against 16 measured energies of NH₃ and small organic molecules on Cu, Ag, Au and Pt, RPA erred by 0.12 eV (18%) on average, and missed our marks for changes between like cases; r²SCAN+rVV10 erred by 0.22 eV (31%) in the same cases. In tests of convergence alone, a finer mesh or a higher response cutoff moved the RPA by 0.01 eV (1%) on average.", "the functionals": "This sort of face wasn't checked against measurements. On others r²SCAN+rVV10 mostly bound small adsorbates too strongly, with mean errors of 23% for atoms, radicals and CO on bare metals, 31% for other molecules there and 41% on bare conducting compounds. Against the RPA on its own structures, on Cu, Ru, Mo and TiN, r²SCAN+rVV10 bound molecules more strongly by 0.42 eV on average (44%, in 38 cases), and atoms and radicals by 0.45 eV (12%, in 17). rev-vdW-DF2 did so by 21% and 13%. In 70 random cases, two searches that were at least as thorough as this one differed by over 0.05 eV in five (by up to 1.2 eV, or about 50%), and in a sixth only one of them found a minimum with the molecule whole. So a lower structure is missed in a few per cent or more. In 25 cases, 1.3 to 2 times the area moved the energy by 0.02 eV on average (1%), and 0.19 at most. On ten metallic faces two more held layers moved CO's and O's energies by 0.06 eV on average (2%), and by 0.13 at most."}, "adsorption_energy_eV": {"RPA": -0.77, "r²SCAN+rVV10": -1.01, "rev-vdW-DF2": -0.85, "vdW-DF2": -0.66, "RPBE": -0.38}, "agreement": "All the methods agree on the sign.", "structure": {"about": "In Å, from the slab's nearest atom, with z along the outward normal.", "cell_ang": [[10.788, 0.0, 0.0], [-5.394, 9.343, 0.0], [0.0, 0.0, 24.0]], "adsorbate": ["O -0.08 0.04 2.24", "H -0.92 -0.37 2.49", "H -0.14 0.97 2.50"], "nearest_atoms_of_the_slab": ["Ru 0.00 0.00 0.00", "O -2.66 -1.55 1.22", "O 0.01 3.07 1.22", "Ru -2.70 0.08 0.05", "Ru -1.42 2.30 0.05", "Ru -1.26 -2.40 0.06", "Ru 1.45 2.29 0.06", "O 2.71 -1.56 1.19", "Ru 1.29 -2.39 0.06", "Ru 2.72 0.08 0.06"]}, "run_times": ["the RPA on PBEsol's orbitals, in the DFT code, 2 runs (68 to 71 atoms): 154 to 158 s each on one H200.", "the RPA on PBEsol's orbitals, for the free adsorbate, in the DFT code (3 atoms): 14 s on one H200."]}